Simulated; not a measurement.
{"series": "A molecule breaks one of a surface atom's bonds (the proton's relay: a group of the surface; the surface: α-quartz SiO₂(10-10) with 7.6 vicinal silanols per nm²; the site: 1; the bond: to *O (a back bond); the atom's end groups: (OH); the atom's bonds to the solid: 3)", "what_changes": "the etchant", "about": "These values are gathered from the members' own records, and the series may have further members that aren't given here. A pair of members is compared in the methods that have both. The methods disagree on it if two put it in opposite orders, each by more than any stated margin, and it's otherwise too close to tell if one is within that margin. Signs are counted likewise. A percentage is null where the mean size is within the margin. Agreement between methods doesn't show that they're right.", "quantities": [{"quantity": "the barrier from the lowest earlier minimum on the surface to the saddle, in eV", "methods_and_checks": ["Plane-wave PAW DFT on slabs in VASP 6.6.1, with no zero-point terms. A learned potential proposed the structures, r²SCAN+rVV10 converged them, and any other method is a single point on those. Where 17 saddles from the same search were set against experiments, mostly for small molecules on silicon and metals, r²SCAN+rVV10's energy from the gas was off by 0.38 eV on average (70% of their mean size), and too low in 16. Against seven measured activation energies of eliminations from silanes, halodisilanes and germanes in the gas, r²SCAN+rVV10 with zero-point terms was off by 0.18 eV on average (8%), and missed our mark on the changes between like reactions (0.28 eV off, or about 100% of their mean size). On those molecules ωB97M-V (7%) and CCSD(T) (5%) met our marks. The highest step of one atom's removal didn't predict the measured activation energies of eight whole etches of Si and SiO₂, and missed our mark. Three of those, all by halogens or their atoms, had a stage for which no path to a stable product was found, and the other five were off by 0.8 eV on average (about 80%). These checks, and any counts of repeated searches, are from calculations in our DFT code, another code. The quickest 26 of 28 steps that were searched afresh in both codes had the same sort of outcome, though in one a search found only a part of the path. Their r²SCAN+rVV10 barriers and other energies differed by a mean 0.018 eV (under 2%), and by at most 0.05 eV but for two reaction energies (0.13 and 0.28 eV), whose searches probably found different products. The other 2 weren't compared. RPBE has no dispersion term, so can put a state that dispersion binds, as it does a large adsorbed molecule, far too high. The methods' agreement is therefore also counted without it. A value “on a cluster” is a hybrid's on the slab, corrected to the named method on a cluster that is cut from it, and so isn't independent of that hybrid's."], "members": [{"member": "HF", "r²SCAN+rVV10": 2.08, "CCSD(T) on a cluster": 2.35, "HSE06-D3(BJ)": 2.27, "rev-vdW-DF2": 2.16, "RPBE": 2.8, "ωB97M-V on a cluster": 2.25}, {"member": "H₂O", "r²SCAN+rVV10": 2.46, "CCSD(T) on a cluster": 2.8, "HSE06-D3(BJ)": 2.66, "rev-vdW-DF2": 2.38, "RPBE": 2.94, "ωB97M-V on a cluster": 2.7}], "agreement": {"margin": 0.03, "all methods but CCSD(T) on a cluster and RPBE and ωB97M-V on a cluster": {"on_each_member's_sign": {"agree": 2, "disagree": 0}, "on_each_pair's_order": {"agree": 1, "disagree": 0}}, "all methods": {"on_each_member's_sign": {"agree": 2, "disagree": 0}, "on_each_pair's_order": {"agree": 1, "disagree": 0}}, "HSE06-D3(BJ) against r²SCAN+rVV10": {"on_each_member's_sign": {"agree": 2, "disagree": 0}, "on_each_pair's_order": {"agree": 1, "disagree": 0}, "mean_difference": 0.195, "mean_absolute_difference_as_percent_of_the_mean_size": 8.6, "mean_absolute_difference_in_changes_between_members_as_percent_of_their_mean_size": 2.6}, "rev-vdW-DF2 against r²SCAN+rVV10": {"on_each_member's_sign": {"agree": 2, "disagree": 0}, "on_each_pair's_order": {"agree": 1, "disagree": 0}, "mean_difference": 0.0, "mean_absolute_difference_as_percent_of_the_mean_size": 3.5, "mean_absolute_difference_in_changes_between_members_as_percent_of_their_mean_size": 42.1}, "CCSD(T) on a cluster against r²SCAN+rVV10": {"on_each_member's_sign": {"agree": 2, "disagree": 0}, "on_each_pair's_order": {"agree": 1, "disagree": 0}, "mean_difference": 0.305, "mean_absolute_difference_as_percent_of_the_mean_size": 13.4, "mean_absolute_difference_in_changes_between_members_as_percent_of_their_mean_size": 18.4}, "RPBE against r²SCAN+rVV10": {"on_each_member's_sign": {"agree": 2, "disagree": 0}, "on_each_pair's_order": {"agree": 1, "disagree": 0}, "mean_difference": 0.6, "mean_absolute_difference_as_percent_of_the_mean_size": 26.4, "mean_absolute_difference_in_changes_between_members_as_percent_of_their_mean_size": 63.2}, "ωB97M-V on a cluster against r²SCAN+rVV10": {"on_each_member's_sign": {"agree": 2, "disagree": 0}, "on_each_pair's_order": {"agree": 1, "disagree": 0}, "mean_difference": 0.205, "mean_absolute_difference_as_percent_of_the_mean_size": 9.0, "mean_absolute_difference_in_changes_between_members_as_percent_of_their_mean_size": 18.4}}}, {"quantity": "the largest rise on the whole way from the reactants to the products, any desorption included, in eV", "methods_and_checks": ["Plane-wave PAW DFT on slabs in VASP 6.6.1, with no zero-point terms. A learned potential proposed the structures, r²SCAN+rVV10 converged them, and any other method is a single point on those. Where 17 saddles from the same search were set against experiments, mostly for small molecules on silicon and metals, r²SCAN+rVV10's energy from the gas was off by 0.38 eV on average (70% of their mean size), and too low in 16. Against seven measured activation energies of eliminations from silanes, halodisilanes and germanes in the gas, r²SCAN+rVV10 with zero-point terms was off by 0.18 eV on average (8%), and missed our mark on the changes between like reactions (0.28 eV off, or about 100% of their mean size). On those molecules ωB97M-V (7%) and CCSD(T) (5%) met our marks. The highest step of one atom's removal didn't predict the measured activation energies of eight whole etches of Si and SiO₂, and missed our mark. Three of those, all by halogens or their atoms, had a stage for which no path to a stable product was found, and the other five were off by 0.8 eV on average (about 80%). These checks, and any counts of repeated searches, are from calculations in our DFT code, another code. The quickest 26 of 28 steps that were searched afresh in both codes had the same sort of outcome, though in one a search found only a part of the path. Their r²SCAN+rVV10 barriers and other energies differed by a mean 0.018 eV (under 2%), and by at most 0.05 eV but for two reaction energies (0.13 and 0.28 eV), whose searches probably found different products. The other 2 weren't compared. RPBE has no dispersion term, so can put a state that dispersion binds, as it does a large adsorbed molecule, far too high. The methods' agreement is therefore also counted without it. A value “on a cluster” is a hybrid's on the slab, corrected to the named method on a cluster that is cut from it, and so isn't independent of that hybrid's."], "members": [{"member": "HF", "r²SCAN+rVV10": 2.08, "CCSD(T) on a cluster": 2.35, "HSE06-D3(BJ)": 2.27, "rev-vdW-DF2": 2.16, "RPBE": 2.8, "ωB97M-V on a cluster": 2.25}, {"member": "H₂O", "r²SCAN+rVV10": 2.46, "CCSD(T) on a cluster": 2.8, "HSE06-D3(BJ)": 2.66, "rev-vdW-DF2": 2.38, "RPBE": 2.94, "ωB97M-V on a cluster": 2.7}], "agreement": {"margin": 0.03, "all methods but CCSD(T) on a cluster and RPBE and ωB97M-V on a cluster": {"on_each_member's_sign": {"agree": 2, "disagree": 0}, "on_each_pair's_order": {"agree": 1, "disagree": 0}}, "all methods": {"on_each_member's_sign": {"agree": 2, "disagree": 0}, "on_each_pair's_order": {"agree": 1, "disagree": 0}}, "HSE06-D3(BJ) against r²SCAN+rVV10": {"on_each_member's_sign": {"agree": 2, "disagree": 0}, "on_each_pair's_order": {"agree": 1, "disagree": 0}, "mean_difference": 0.195, "mean_absolute_difference_as_percent_of_the_mean_size": 8.6, "mean_absolute_difference_in_changes_between_members_as_percent_of_their_mean_size": 2.6}, "rev-vdW-DF2 against r²SCAN+rVV10": {"on_each_member's_sign": {"agree": 2, "disagree": 0}, "on_each_pair's_order": {"agree": 1, "disagree": 0}, "mean_difference": 0.0, "mean_absolute_difference_as_percent_of_the_mean_size": 3.5, "mean_absolute_difference_in_changes_between_members_as_percent_of_their_mean_size": 42.1}, "CCSD(T) on a cluster against r²SCAN+rVV10": {"on_each_member's_sign": {"agree": 2, "disagree": 0}, "on_each_pair's_order": {"agree": 1, "disagree": 0}, "mean_difference": 0.305, "mean_absolute_difference_as_percent_of_the_mean_size": 13.4, "mean_absolute_difference_in_changes_between_members_as_percent_of_their_mean_size": 18.4}, "RPBE against r²SCAN+rVV10": {"on_each_member's_sign": {"agree": 2, "disagree": 0}, "on_each_pair's_order": {"agree": 1, "disagree": 0}, "mean_difference": 0.6, "mean_absolute_difference_as_percent_of_the_mean_size": 26.4, "mean_absolute_difference_in_changes_between_members_as_percent_of_their_mean_size": 63.2}, "ωB97M-V on a cluster against r²SCAN+rVV10": {"on_each_member's_sign": {"agree": 2, "disagree": 0}, "on_each_pair's_order": {"agree": 1, "disagree": 0}, "mean_difference": 0.205, "mean_absolute_difference_as_percent_of_the_mean_size": 9.0, "mean_absolute_difference_in_changes_between_members_as_percent_of_their_mean_size": 18.4}}}, {"quantity": "the saddle's energy from the gas, in eV", "methods_and_checks": ["Plane-wave PAW DFT on slabs in VASP 6.6.1, with no zero-point terms. A learned potential proposed the structures, r²SCAN+rVV10 converged them, and any other method is a single point on those. Where 17 saddles from the same search were set against experiments, mostly for small molecules on silicon and metals, r²SCAN+rVV10's energy from the gas was off by 0.38 eV on average (70% of their mean size), and too low in 16. Against seven measured activation energies of eliminations from silanes, halodisilanes and germanes in the gas, r²SCAN+rVV10 with zero-point terms was off by 0.18 eV on average (8%), and missed our mark on the changes between like reactions (0.28 eV off, or about 100% of their mean size). On those molecules ωB97M-V (7%) and CCSD(T) (5%) met our marks. The highest step of one atom's removal didn't predict the measured activation energies of eight whole etches of Si and SiO₂, and missed our mark. Three of those, all by halogens or their atoms, had a stage for which no path to a stable product was found, and the other five were off by 0.8 eV on average (about 80%). These checks, and any counts of repeated searches, are from calculations in our DFT code, another code. The quickest 26 of 28 steps that were searched afresh in both codes had the same sort of outcome, though in one a search found only a part of the path. Their r²SCAN+rVV10 barriers and other energies differed by a mean 0.018 eV (under 2%), and by at most 0.05 eV but for two reaction energies (0.13 and 0.28 eV), whose searches probably found different products. The other 2 weren't compared. RPBE has no dispersion term, so can put a state that dispersion binds, as it does a large adsorbed molecule, far too high. The methods' agreement is therefore also counted without it. A value “on a cluster” is a hybrid's on the slab, corrected to the named method on a cluster that is cut from it, and so isn't independent of that hybrid's."], "members": [{"member": "HF", "r²SCAN+rVV10": 1.4, "CCSD(T) on a cluster": 1.74, "HSE06-D3(BJ)": 1.63, "rev-vdW-DF2": 1.53, "RPBE": 2.49, "ωB97M-V on a cluster": 1.63}, {"member": "H₂O", "r²SCAN+rVV10": 1.8, "CCSD(T) on a cluster": 2.19, "HSE06-D3(BJ)": 2.03, "rev-vdW-DF2": 1.77, "RPBE": 2.68, "ωB97M-V on a cluster": 2.08}], "agreement": {"margin": 0.03, "all methods but CCSD(T) on a cluster and RPBE and ωB97M-V on a cluster": {"on_each_member's_sign": {"agree": 2, "disagree": 0}, "on_each_pair's_order": {"agree": 1, "disagree": 0}}, "all methods": {"on_each_member's_sign": {"agree": 2, "disagree": 0}, "on_each_pair's_order": {"agree": 1, "disagree": 0}}, "HSE06-D3(BJ) against r²SCAN+rVV10": {"on_each_member's_sign": {"agree": 2, "disagree": 0}, "on_each_pair's_order": {"agree": 1, "disagree": 0}, "mean_difference": 0.23, "mean_absolute_difference_as_percent_of_the_mean_size": 14.4, "mean_absolute_difference_in_changes_between_members_as_percent_of_their_mean_size": 0.0}, "rev-vdW-DF2 against r²SCAN+rVV10": {"on_each_member's_sign": {"agree": 2, "disagree": 0}, "on_each_pair's_order": {"agree": 1, "disagree": 0}, "mean_difference": 0.05, "mean_absolute_difference_as_percent_of_the_mean_size": 5.0, "mean_absolute_difference_in_changes_between_members_as_percent_of_their_mean_size": 40.0}, "CCSD(T) on a cluster against r²SCAN+rVV10": {"on_each_member's_sign": {"agree": 2, "disagree": 0}, "on_each_pair's_order": {"agree": 1, "disagree": 0}, "mean_difference": 0.365, "mean_absolute_difference_as_percent_of_the_mean_size": 22.8, "mean_absolute_difference_in_changes_between_members_as_percent_of_their_mean_size": 12.5}, "RPBE against r²SCAN+rVV10": {"on_each_member's_sign": {"agree": 2, "disagree": 0}, "on_each_pair's_order": {"agree": 1, "disagree": 0}, "mean_difference": 0.985, "mean_absolute_difference_as_percent_of_the_mean_size": 61.6, "mean_absolute_difference_in_changes_between_members_as_percent_of_their_mean_size": 52.5}, "ωB97M-V on a cluster against r²SCAN+rVV10": {"on_each_member's_sign": {"agree": 2, "disagree": 0}, "on_each_pair's_order": {"agree": 1, "disagree": 0}, "mean_difference": 0.255, "mean_absolute_difference_as_percent_of_the_mean_size": 15.9, "mean_absolute_difference_in_changes_between_members_as_percent_of_their_mean_size": 12.5}}}, {"quantity": "the adsorption energy, in eV", "methods_and_checks": ["Plane-wave PAW DFT on slabs in VASP 6.6.1, with no zero-point terms. A learned potential proposed the structures, r²SCAN+rVV10 converged them, and any other method is a single point on those. Where 17 saddles from the same search were set against experiments, mostly for small molecules on silicon and metals, r²SCAN+rVV10's energy from the gas was off by 0.38 eV on average (70% of their mean size), and too low in 16. Against seven measured activation energies of eliminations from silanes, halodisilanes and germanes in the gas, r²SCAN+rVV10 with zero-point terms was off by 0.18 eV on average (8%), and missed our mark on the changes between like reactions (0.28 eV off, or about 100% of their mean size). On those molecules ωB97M-V (7%) and CCSD(T) (5%) met our marks. The highest step of one atom's removal didn't predict the measured activation energies of eight whole etches of Si and SiO₂, and missed our mark. Three of those, all by halogens or their atoms, had a stage for which no path to a stable product was found, and the other five were off by 0.8 eV on average (about 80%). These checks, and any counts of repeated searches, are from calculations in our DFT code, another code. The quickest 26 of 28 steps that were searched afresh in both codes had the same sort of outcome, though in one a search found only a part of the path. Their r²SCAN+rVV10 barriers and other energies differed by a mean 0.018 eV (under 2%), and by at most 0.05 eV but for two reaction energies (0.13 and 0.28 eV), whose searches probably found different products. The other 2 weren't compared. RPBE has no dispersion term, so can put a state that dispersion binds, as it does a large adsorbed molecule, far too high. The methods' agreement is therefore also counted without it. A value “on a cluster” is a hybrid's on the slab, corrected to the named method on a cluster that is cut from it, and so isn't independent of that hybrid's."], "members": [{"member": "HF", "r²SCAN+rVV10": -0.68, "CCSD(T) on a cluster": -0.6, "HSE06-D3(BJ)": -0.64, "rev-vdW-DF2": -0.63, "RPBE": -0.32, "ωB97M-V on a cluster": -0.63}, {"member": "H₂O", "r²SCAN+rVV10": -0.66, "CCSD(T) on a cluster": -0.61, "HSE06-D3(BJ)": -0.63, "rev-vdW-DF2": -0.61, "RPBE": -0.26, "ωB97M-V on a cluster": -0.63}], "agreement": {"margin": 0.03, "all methods but CCSD(T) on a cluster and RPBE and ωB97M-V on a cluster": {"on_each_member's_sign": {"agree": 2, "disagree": 0}, "on_each_pair's_order": {"agree": 0, "disagree": 0, "too_close_to_tell": 1}}, "all methods": {"on_each_member's_sign": {"agree": 2, "disagree": 0}, "on_each_pair's_order": {"agree": 0, "disagree": 0, "too_close_to_tell": 1}}, "HSE06-D3(BJ) against r²SCAN+rVV10": {"on_each_member's_sign": {"agree": 2, "disagree": 0}, "on_each_pair's_order": {"agree": 0, "disagree": 0, "too_close_to_tell": 1}, "mean_difference": 0.035, "mean_absolute_difference_as_percent_of_the_mean_size": 5.2, "mean_absolute_difference_in_changes_between_members_as_percent_of_their_mean_size": null}, "rev-vdW-DF2 against r²SCAN+rVV10": {"on_each_member's_sign": {"agree": 2, "disagree": 0}, "on_each_pair's_order": {"agree": 0, "disagree": 0, "too_close_to_tell": 1}, "mean_difference": 0.05, "mean_absolute_difference_as_percent_of_the_mean_size": 7.5, "mean_absolute_difference_in_changes_between_members_as_percent_of_their_mean_size": null}, "CCSD(T) on a cluster against r²SCAN+rVV10": {"on_each_member's_sign": {"agree": 2, "disagree": 0}, "on_each_pair's_order": {"agree": 0, "disagree": 0, "too_close_to_tell": 1}, "mean_difference": 0.065, "mean_absolute_difference_as_percent_of_the_mean_size": 9.7, "mean_absolute_difference_in_changes_between_members_as_percent_of_their_mean_size": null}, "RPBE against r²SCAN+rVV10": {"on_each_member's_sign": {"agree": 2, "disagree": 0}, "on_each_pair's_order": {"agree": 0, "disagree": 0, "too_close_to_tell": 1}, "mean_difference": 0.38, "mean_absolute_difference_as_percent_of_the_mean_size": 56.7, "mean_absolute_difference_in_changes_between_members_as_percent_of_their_mean_size": null}, "ωB97M-V on a cluster against r²SCAN+rVV10": {"on_each_member's_sign": {"agree": 2, "disagree": 0}, "on_each_pair's_order": {"agree": 0, "disagree": 0, "too_close_to_tell": 1}, "mean_difference": 0.04, "mean_absolute_difference_as_percent_of_the_mean_size": 6.0, "mean_absolute_difference_in_changes_between_members_as_percent_of_their_mean_size": null}}}, {"quantity": "the reaction energy, in eV", "methods_and_checks": ["Plane-wave PAW DFT on slabs in VASP 6.6.1, with no zero-point terms. A learned potential proposed the structures, r²SCAN+rVV10 converged them, and any other method is a single point on those. Where 17 saddles from the same search were set against experiments, mostly for small molecules on silicon and metals, r²SCAN+rVV10's energy from the gas was off by 0.38 eV on average (70% of their mean size), and too low in 16. Against seven measured activation energies of eliminations from silanes, halodisilanes and germanes in the gas, r²SCAN+rVV10 with zero-point terms was off by 0.18 eV on average (8%), and missed our mark on the changes between like reactions (0.28 eV off, or about 100% of their mean size). On those molecules ωB97M-V (7%) and CCSD(T) (5%) met our marks. The highest step of one atom's removal didn't predict the measured activation energies of eight whole etches of Si and SiO₂, and missed our mark. Three of those, all by halogens or their atoms, had a stage for which no path to a stable product was found, and the other five were off by 0.8 eV on average (about 80%). These checks, and any counts of repeated searches, are from calculations in our DFT code, another code. The quickest 26 of 28 steps that were searched afresh in both codes had the same sort of outcome, though in one a search found only a part of the path. Their r²SCAN+rVV10 barriers and other energies differed by a mean 0.018 eV (under 2%), and by at most 0.05 eV but for two reaction energies (0.13 and 0.28 eV), whose searches probably found different products. The other 2 weren't compared. RPBE has no dispersion term, so can put a state that dispersion binds, as it does a large adsorbed molecule, far too high. The methods' agreement is therefore also counted without it. A value “on a cluster” is a hybrid's on the slab, corrected to the named method on a cluster that is cut from it, and so isn't independent of that hybrid's."], "members": [{"member": "HF", "note": "It's to the lowest product found. The path's own is -0.21 eV in r²SCAN+rVV10.", "r²SCAN+rVV10": -0.46, "HSE06-D3(BJ)": -0.31, "rev-vdW-DF2": -0.36, "RPBE": -0.11}, {"member": "H₂O", "note": "It's to the lowest product found, which is at another bond or site than the path. The path's own is +1.30 eV in r²SCAN+rVV10.", "r²SCAN+rVV10": -0.13, "HSE06-D3(BJ)": -0.02, "rev-vdW-DF2": -0.05, "RPBE": 0.33}], "agreement": {"margin": 0.03, "all methods but RPBE": {"on_each_member's_sign": {"agree": 1, "disagree": 0, "too_close_to_tell": 1}, "on_each_pair's_order": {"agree": 1, "disagree": 0}}, "all methods": {"on_each_member's_sign": {"agree": 1, "disagree": 1}, "on_each_pair's_order": {"agree": 1, "disagree": 0}}, "HSE06-D3(BJ) against r²SCAN+rVV10": {"on_each_member's_sign": {"agree": 1, "disagree": 0, "too_close_to_tell": 1}, "on_each_pair's_order": {"agree": 1, "disagree": 0}, "mean_difference": 0.13, "mean_absolute_difference_as_percent_of_the_mean_size": 44.1, "mean_absolute_difference_in_changes_between_members_as_percent_of_their_mean_size": 12.1}, "rev-vdW-DF2 against r²SCAN+rVV10": {"on_each_member's_sign": {"agree": 2, "disagree": 0}, "on_each_pair's_order": {"agree": 1, "disagree": 0}, "mean_difference": 0.09, "mean_absolute_difference_as_percent_of_the_mean_size": 30.5, "mean_absolute_difference_in_changes_between_members_as_percent_of_their_mean_size": 6.1}, "RPBE against r²SCAN+rVV10": {"on_each_member's_sign": {"agree": 1, "disagree": 1}, "on_each_pair's_order": {"agree": 1, "disagree": 0}, "mean_difference": 0.405, "mean_absolute_difference_as_percent_of_the_mean_size": 137.3, "mean_absolute_difference_in_changes_between_members_as_percent_of_their_mean_size": 33.3}}}]}